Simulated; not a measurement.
{"formula": "KNa5Br6", "space_group": "C2/m", "property": "refractive index and optical absorption", "method": {"name": "r²SCAN+rVV10 by independent particles, moved to HSE06's gap, without excitons, local fields, phonons or spin–orbit coupling", "program": "dft", "known_error": "In our tests on 54 crystals with direct gaps over 1.2 eV, it missed the refractive index measured below the gap by 3% on average, while Abbe numbers were about a quarter too high, and absorption near the edge was often only half the measured."}, "notes": ["The onsets rest on HSE06's gap, which is too narrow in such halides, and leave out excitons, which lower a real edge and so take back part of that error. In our tests on five, that gap lay from 1.5 eV under the measured edge of absorption to 0.3 above it.", "The remaining notes are on the crystal's structure and ground state.", "The gap of a halide in r²SCAN+rVV10 is typically 25 to 35% too narrow, by our tests."], "caution": "Some of these results are doubtful; see the notes after them.", "structure": {"cell": {"a": 7.376, "b": 12.77, "c": 7.364, "beta": 109.56}, "sites": [["K", "2a", 0, 0, 0], ["Na", "2d", 0, 0.5, 0.5], ["Na", "4g", 0, 0.3326, 0], ["Na", "4h", 0, 0.1639, 0.5], ["Br", "4i", 0.2616, 0, 0.7388], ["Br", "8j", 0.2385, 0.3251, 0.7427]], "relaxed_in": "r²SCAN+rVV10", "starting_structure": "a calculated one from the Alexandria database"}, "values": {"refractive_index_at_long_wavelengths": 1.68, "electronic_permittivity": 2.81, "refractive_index_at_589_nm": 1.7, "birefringence_at_long_wavelengths": 0.0, "birefringence_at_589_nm": 0.0, "abbe_number": 37, "onset_of_direct_absorption_at_1_per_μm_eV": 5.46, "onset_above_band_gap_eV": 0.03, "onset_of_direct_absorption_at_10_per_μm_eV": 6.2, "direct_absorption_at_589_nm_per_μm": 0, "efficiency_of_an_ideal_solar_cell_0.5_μm_thick_by_direct_absorption_percent": 0.0}, "ground_state": {"method": "r²SCAN+rVV10", "program": "dft", "energy_above_hull_meV_per_atom": 13, "magnetic_order": "none"}, "notes_on_the_results": {"notes": ["Every transition is moved up by 0.53 eV, which makes the least direct gap 5.43 eV, as in HSE06. That is also its band gap.", "The transition across r²SCAN+rVV10's least direct gap, at Γ, is allowed: its Kane energy 2|p|²/m is 9.45 eV, as a mean over polarisations. That is summed over the 3 transitions within about 0.03 eV of the lowest.", "The polarisations' onsets lie close together: their spread, from where one reaches 1 per μm to where all do, is 0.03 eV.", "Up to 12 eV, the mean ε₂, smoothed by 0.1 eV, has peaks of 6.3 at 8.5 eV and 4.5 at 11.3 eV.", "Spin–orbit coupling, which is left out, narrows the least direct gap by 0.17 eV, and may move the onsets by as much."]}, "run_times": {"this_property": ["HSE06 single point with band energies (12 atoms, 3×3×3 k-mesh, bands at 5 k-points): 16 s on 16 vCPUs (Intel Xeon).", "r²SCAN+rVV10 single point with independent-particle optics (12 atoms, 60 k-points, 30-point k-mesh for the optics, 107 bands, k·p interpolation between the k-points): 68 s on 4 vCPUs (Intel Xeon).", "r²SCAN+rVV10 single point with independent-particle optics (12 atoms, 60 k-points, 1 k-point for the optics, 33 empty bands): 35 s on 4 vCPUs (Intel Xeon).", "Together these used 11 vCPU-minutes."]}}